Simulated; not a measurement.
{"formula": "RbBe2P3O10", "space_group": "C2/c", "property": "point defect", "of": {"defect": "N on O's site", "site": ["O", "8f", 0.0486, 0.2709, 0.6523]}, "method": {"name": "HSE06 supercell at one k-point, with the atoms held where r²SCAN left them after a search in PBEsol, and corrected for its size", "program": "VASP 6.6.1, with our DFT code for the band gap and the permittivities, and pydefect 0.10.1 for the correction"}, "notes": ["Charges from +1 to −1 were calculated, in a supercell of 128 atoms whose images lie 12.2 Å apart. There, at one mean-value k-point, away from Γ, VASP relaxed eleven defect structures with PBEsol, and then, with r²SCAN, the best at each charge that the defect held. A relaxation stops, often at its first step in the second functional, once it is predicted to gain under 4 meV more in the first or 8 meV in the second, and that gain is counted. One that runs out of steps may have up to 50 meV left. The size correction (after Kumagai and Oba) uses a static permittivity of 4.7 to 6.1 by axis. Of three sites it is on the one that is lowest at a charge of −1, by 1.51 and 1.66 eV in PBEsol. Its other charges were started only there, and on another site its levels may differ. Of the five sites that O has, only three were calculated.", "The remaining notes are on the crystal's structure and ground state.", "The gap in r²SCAN is typically 20 to 30% too narrow, by our tests."], "caution": "Some of these results are doubtful; see the notes after them.", "structure": {"cell": {"a": 12.213, "b": 8.715, "c": 8.956, "beta": 117.4}, "sites": [["Rb", "4e", 0, 0.2001, 0.25], ["Be", "8f", 0.2438, 0.0438, 0.0623], ["P", "4e", 0, 0.6188, 0.25], ["P", "8f", 0.1828, 0.1849, 0.7467], ["O", "8f", 0.0486, 0.2709, 0.6523], ["O", "8f", 0.106, 0.4727, 0.8763], ["O", "8f", 0.1707, 0.0675, 0.8625], ["O", "8f", 0.1955, 0.115, 0.6018], ["O", "8f", 0.2246, 0.1893, 0.1629]], "relaxed_in": "r²SCAN", "starting_structure": "a measured one from the Crystallography Open Database"}, "values": {"stable_charges": null, "transition_levels": null}, "ground_state": {"method": "r²SCAN", "program": "our DFT code", "energy_above_hull_meV_per_atom": 0, "magnetic_order": "none"}, "notes_on_the_results": {"notes": ["VASP then ran HSE06 on three of the defect's structures and on the perfect cell, with the atoms held. Those are the states that were stable in r²SCAN or might become so, and the hybrid hasn't tested any other charge. The valence-band top is the perfect cell's highest level, moved by r²SCAN's step from its k-point to the true top, and the gap of 7.6 eV is HSE06's by our DFT code.", "Its levels in HSE06 aren't settled, since not every run finished soundly.", "Counting from the valence-band top, the study from r²SCAN's energies, in the same gap, has (+1/0) at 0.15 eV; (0/−1) at 2.63 eV.", "These further numbers aren't settled. By HSE06's own states, at 0 and −1, (0/−1) lies 2.52 eV above the valence-band top."], "on_the_method": {"known_error": "Only two deep acceptors' levels were checked, which were 0.06 and 0.13 eV deeper than measured."}}, "run_times": {"this_property": ["Our DFT code, r²SCAN single point (32 atoms, 3×3×3 k-mesh): 12 s on 4 vCPUs (AMD EPYC).", "Our DFT code, HSE06 single point with band energies (32 atoms, 16 k-points, bands at 1 k-point): 68 s on 16 vCPUs (AMD EPYC).", "Our DFT code, r²SCAN single point with band energies (32 atoms, 48 k-points, bands at 4 k-points): 10 s on 16 vCPUs (AMD EPYC).", "Our DFT code, r²SCAN DFPT Γ-point phonons, permittivity and Born charges with their ground state (32 atoms, 3×3×3 k-mesh, further k-points of its own for the field's response): 52 s on 16 vCPUs (AMD EPYC).", "pydefect, finite-size charge corrections, 11 runs: 2 to 7 s each on 4 vCPUs, summing to 34 s.", "Its runs, timed or not, include those on the perfect crystal, and the semilocal search for the defect's structures."]}}